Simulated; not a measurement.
{"conductor": "NiSi (MnP type)", "space_group": "Pnma", "boundary": "(101) twin boundary", "disorientation_deg": 85, "guest": "Al in place of Ni", "series": ["The resistance that guests add to the (101) twin boundary of NiSi (MnP type)", "The resistance that Al adds to conductors' grain boundaries"], "method": "Landauer transmission at zero bias between two semi-infinite perfect crystals, from plane-wave PAW DFT in our DFT code, in r²SCAN, PBEsol and LAK (the meta-GGA of Lebeda, Aschebrock and Kümmel), all on one structure. The junction's potential comes from a slab of 424 atoms, with about 15 Å or more of each crystal, k-points that span 38 Å or more, a Gaussian smearing of 0.1 eV and no search for lower electronic states. Each crystal's potential comes from a bulk run of its own. The plane waves fade out smoothly around 480 eV in r²SCAN, 360 eV in PBEsol and 570 eV in LAK. The conductance per area, G, is averaged over the electrons' energies at 300 K, with the atoms at rest, and is summed over 301 inequivalent k-points in r²SCAN, which the program refined. With G₁ and G₂ the perfect crystals' ballistic conductances, the specific resistance is 1/G − (1/G₁ + 1/G₂)/2, a formula that takes the arriving electrons' directions to be randomised. 1 fΩ m² is 10⁻¹⁵ Ω m². Those sizes and methods are of the cell with 0.99 guests per nm². The clean boundary has the same cutoffs, in its own repeat.", "structure_found_by": "The clean boundary is flat, ordered and at 0 K. 978 trials on interatomic potentials, ranked by the learned potential PET-MAD, proposed its forms, at the crystal's own composition. r²SCAN relaxed the best in a periodic bicrystal, whose boundaries are about 13 Å apart, and this is the lowest that ended soundly, or the simplest that ties with it. It was then set between two perfect crystals at r²SCAN's lattice, which were held at the offset of that bicrystal's grains, and r²SCAN relaxed the 20 Å between them again, in a slab with about 7 Å or more of each. At 0.99 guests per nm², a learned potential proposed the guest's sites, r²SCAN relaxed 9 of them, and the lowest sound one was taken. Every cell was relaxed as a bicrystal with guests at one of its two boundaries, whose grains could part and slide, and then between perfect crystals as the clean one was. The guests are an ordered array, and not a random one. The dilute guest had no moment over 0.1 μB, so no cell has spin.", "tests": "On 15 ordered grain boundaries in 11 conductors, 25 Å of each crystal in the slab changed the resistance by at most 0.5%. Relaxing a region about 10 Å thicker around each of those boundaries changed its resistance by at most 2%. As a second code, SIESTA with TBtrans repeated 200 of our smaller ordered boundaries in PBEsol, on the same structures and by the same formula. Of those, 95 had a guest, and 183 were drawn at random. It gave no result on 2 more. Our DFT code's whole resistance differed from SIESTA's by a median 1.3%, and by at most 20%. In seven null tests, in which the guest was the host's own atom in a shaken supercell, the resistance came within 1.5% of the clean boundary's, and our margin for a real change is twice that. Without the refined run, what the guests add in the main method moved by a median 0.2% of the clean boundary's resistance, and by at most 3%, in 51 cells of 19 cases. A null test at copper's coherent twin was then 3.6% off, so without that run the margin is 7% at a boundary that reflects under a tenth.", "lab_check": "We found no usable measurement of what a known amount of an impurity adds to a boundary's resistance. On elemental metals' clean boundaries this method missed its lab check, as in earlier studies, since real polycrystals resisted up to several times as much.", "doubts": ["Some of these results are doubtful; see the notes after them."], "the_dilute_site": {"about": "In r²SCAN, PBEsol and RPBE, on r²SCAN's structures, scaled to each method's lattice, at a fixed length and at 0 K. A negative energy favours the boundary over the guest's lowest such site in the bulk. In 20 tests, twice the area moved such an energy by about 0.04 eV on average (3 to 6% of the mean size), and by 0.2 eV at most. The lab check above isn't of these energies.", "sort": "in place of Ni", "distance_from_the_boundary's_plane_A": 0.08, "segregation_energy_eV": {"r²SCAN": -1.74, "PBEsol": -1.71, "RPBE": -1.46}}, "by_coverage": [{"guests_per_nm2": 0.99, "guests'_spacing_along_their_rows_and_between_those_A": [10.1, 10.0], "doubts": ["Some of these results are doubtful; see the notes after them."], "results": {"r²SCAN": {"specific_resistance_fOhm_m2": 1.49, "conductance_per_fOhm_m2": 0.323, "perfect_crystal's_ballistic_conductance_per_fOhm_m2": 0.624, "percent_of_channels_reflected": 48.2, "program's_estimate_of_the_k_sum's_error_in_the_conductance_percent": 0.8}, "PBEsol": {"specific_resistance_fOhm_m2": 1.43, "conductance_per_fOhm_m2": 0.3316, "perfect_crystal's_ballistic_conductance_per_fOhm_m2": 0.632, "percent_of_channels_reflected": 47.5, "program's_estimate_of_the_k_sum's_error_in_the_conductance_percent": 0.9}, "LAK": {"specific_resistance_fOhm_m2": 1.56, "conductance_per_fOhm_m2": 0.3146, "perfect_crystal's_ballistic_conductance_per_fOhm_m2": 0.618, "percent_of_channels_reflected": 49.1, "program's_estimate_of_the_k_sum's_error_in_the_conductance_percent": 0.8}}, "clean_boundary's_specific_resistance_fOhm_m2": {"r²SCAN": 1.67, "PBEsol": 1.61, "LAK": 1.75}, "added_resistance_fOhm_m2": {"r²SCAN": -0.18, "PBEsol": -0.17, "LAK": -0.19}, "added_as_percent_of_the_clean": {"r²SCAN": -11, "PBEsol": -11, "LAK": -11}, "agreement": "All 3 methods with a value have it lower the resistance, by 11%.", "in_r²SCAN": {"guest's_neighbours_within_1.25_times_its_shortest_bonds_A": {"Ni": [2.39, 2.43, 2.58, 2.83, 2.89], "Si": [2.52, 2.68, 2.72, 2.75, 2.76]}, "widening_over_the_clean_boundary_A": 0.05, "grains'_slide_from_the_start_A": 0.02, "largest_change_in_a_distance_under_3.5_A_from_the_start_A": 0.02, "guest's_Bader_charge_e": 1.92}, "notes_on_the_results": {"doubts": ["In r²SCAN and PBEsol and LAK this cell or the clean one lacks the second, refined self-consistent run, so their difference is less sure."]}}], "the_boundary": {"about": "In r²SCAN, for the clean boundary in the periodic bicrystal. A bond joins unlike atoms within 2.94 Å. An atom is disturbed if its neighbours lie, as a root mean square, over a tenth of the shortest bond from their places in either grain.", "lattice_constants_A": [5.111, 3.345, 5.569], "energy_J_m2": 0.573, "excess_volume_A3_per_A2": 0.15, "repeat's_area_A2": 50.6, "the_boundary's_plane_is": "a glide plane", "disturbed_atoms_per_nm2": 39.6, "net_bonds_missing_per_nm2": 7.9, "shortest_distances_A": {"bicrystal": {"Ni–Ni": 2.54, "Ni–Si": 2.23, "Si–Si": 2.62}, "bulk": {"Ni–Ni": 2.64, "Ni–Si": 2.26, "Si–Si": 2.65}}}, "structure_at_0.99_guests_per_nm2": {"guest's_place_among_the_atoms_between_counted_from_0": 83, "repeat_in_the_plane_A": [[6.6893, 7.5588, 0.0], [-6.6893, 7.5588, 0.0]], "lower_crystal": {"fills_the_heights_below_A": 3.571, "vectors_A": [[3.3447, 0.0, 0.0], [0.0, 7.5588, 0.0], [0.0, -3.4559, 3.7655]], "atoms_A": [["Ni", 5.852, 11.926, 5.52], ["Ni", 7.525, 8.2, 5.462], ["Ni", 7.525, 6.973, 7.805], ["Ni", 5.852, 10.699, 7.863], ["Si", 5.852, 8.85, 3.884], ["Si", 7.525, 10.409, 6.303], ["Si", 7.525, 10.049, 9.441], ["Si", 5.852, 8.489, 7.022]]}, "atoms_between_A": [["Si", -0.836, 1.291, 3.886], ["Si", -0.838, 8.848, 3.883], ["Si", -4.181, 8.849, 3.883], ["Si", 2.507, 8.85, 3.885], ["Ni", 0.838, 2.868, 4.042], ["Ni", 0.833, 10.426, 4.045], ["Ni", -2.509, 10.426, 4.044], ["Ni", -2.509, 2.868, 4.043], ["Ni", -0.837, 6.597, 4.095], ["Ni", 5.853, 6.597, 4.1], ["Ni", 2.509, 6.598, 4.101], ["Ni", -4.183, 6.597, 4.098], ["Ni", -5.852, 8.2, 5.468], ["Ni", 0.832, 8.201, 5.47], ["Ni", -2.51, 8.197, 5.466], ["Ni", 4.181, 8.203, 5.467], ["Ni", -0.833, 4.362, 5.513], ["Ni", -0.84, 11.926, 5.524], ["Ni", 2.511, 4.369, 5.521], ["Ni", 2.505, 11.921, 5.519], ["Si", 0.836, 5.946, 5.672], ["Si", 0.836, 13.506, 5.683], ["Si", 4.182, 5.951, 5.681], ["Si", -2.511, 5.936, 5.663], ["Si", 0.843, 2.854, 6.308], ["Si", 0.829, 10.414, 6.311], ["Si", -2.506, 10.409, 6.306], ["Si", -2.51, 2.854, 6.308], ["Si", 5.857, 8.487, 7.034], ["Si", -4.186, 8.486, 7.031], ["Si", 2.508, 8.483, 7.032], ["Si", -0.839, 8.488, 7.037], ["Si", -0.83, 5.391, 7.63], ["Si", -0.845, 12.954, 7.651], ["Si", 2.53, 5.397, 7.656], ["Si", -4.207, 5.38, 7.657], ["Ni", -2.519, 6.966, 7.774], ["Ni", 0.839, 6.976, 7.804], ["Ni", 4.188, 6.977, 7.816], ["Ni", -5.859, 6.968, 7.828], ["Ni", -0.831, 3.129, 7.867], ["Ni", 2.524, 3.14, 7.868], ["Ni", 2.499, 10.688, 7.872], ["Ni", -0.844, 10.695, 7.879], ["Ni", -2.501, 4.744, 9.171], ["Ni", 0.853, 4.779, 9.18], ["Ni", 0.774, 12.344, 9.227], ["Ni", 4.215, 4.765, 9.244], ["Ni", -4.173, 8.468, 9.289], ["Ni", 2.503, 8.481, 9.289], ["Ni", 5.867, 8.473, 9.295], ["Ni", -0.852, 8.503, 9.3], ["Si", 0.853, 2.483, 9.422], ["Si", 4.187, 10.03, 9.447], ["Si", 0.825, 10.053, 9.451], ["Si", -2.523, 10.06, 9.492], ["Si", -2.488, 6.94, 10.0], ["Si", 0.782, 6.994, 10.081], ["Si", 4.192, 6.96, 10.082], ["Si", -5.815, 6.97, 10.126], ["Si", -4.183, 5.052, 10.729], ["Si", -0.818, 5.061, 10.734], ["Si", 2.497, 5.101, 10.778], ["Si", -0.862, 12.591, 11.012], ["Ni", 0.851, 3.534, 11.405], ["Ni", 0.867, 11.124, 11.428], ["Ni", -2.487, 3.582, 11.444], ["Si", 2.52, 9.567, 11.45], ["Si", -0.816, 1.999, 11.454], ["Si", -4.21, 9.49, 11.489], ["Si", -0.828, 9.581, 11.521], ["Ni", -2.591, 11.115, 11.533], ["Ni", 2.484, 7.279, 11.584], ["Ni", 5.859, 7.257, 11.608], ["Ni", -4.008, 7.207, 11.626], ["Ni", -0.954, 7.239, 11.627], ["Ni", -0.639, 4.919, 12.988], ["Ni", -4.296, 4.927, 12.988], ["Ni", 2.14, 4.958, 13.013], ["Si", -5.775, 6.871, 13.019], ["Si", 4.17, 7.691, 13.018], ["Si", 0.799, 6.853, 13.078], ["Si", -2.468, 6.349, 13.153], ["Al", -2.196, 12.578, 13.434], ["Si", -2.49, 9.921, 13.518], ["Si", -2.493, 2.9, 13.539], ["Si", 0.832, 10.7, 13.612], ["Si", 0.872, 3.075, 13.619], ["Ni", 2.289, 8.774, 13.677], ["Ni", -0.608, 1.198, 13.677], ["Ni", -0.561, 8.751, 13.697], ["Ni", -4.405, 8.717, 13.697], ["Ni", 2.696, 3.427, 15.035], ["Ni", -0.968, 10.993, 15.049], ["Ni", -0.873, 3.418, 15.079], ["Ni", 2.584, 10.98, 15.08], ["Si", -4.161, 5.728, 15.159], ["Si", -0.819, 5.733, 15.17], ["Ni", -2.491, 7.347, 15.167], ["Ni", 4.262, 7.234, 15.188], ["Si", 2.509, 5.736, 15.205], ["Ni", -5.857, 7.262, 15.23], ["Ni", 0.846, 7.319, 15.265], ["Si", -0.75, 13.233, 15.386], ["Si", 2.542, 8.792, 15.932], ["Si", -4.174, 8.799, 15.935], ["Si", -0.805, 1.258, 15.946], ["Si", -0.814, 8.817, 15.954], ["Si", 0.889, 3.175, 16.568], ["Si", 0.837, 10.731, 16.582], ["Si", -2.485, 3.131, 16.649], ["Si", -2.494, 10.702, 16.705], ["Si", -2.482, 6.24, 17.191], ["Si", 0.855, 6.244, 17.237], ["Si", 4.203, 6.216, 17.259], ["Si", 0.881, 13.797, 17.276], ["Ni", -0.811, 4.676, 17.378], ["Ni", 2.542, 12.23, 17.381], ["Ni", 2.513, 4.669, 17.398], ["Ni", -0.797, 12.207, 17.453], ["Ni", 4.204, 8.49, 17.497], ["Ni", -5.825, 8.517, 17.497], ["Ni", -2.497, 8.495, 17.502], ["Ni", 0.867, 8.526, 17.506], ["Ni", -0.817, 6.884, 18.815], ["Ni", -4.144, 6.884, 18.822], ["Ni", 2.531, 6.884, 18.83], ["Ni", 5.88, 6.888, 18.85], ["Ni", 0.864, 3.165, 18.875], ["Ni", 0.86, 10.722, 18.884], ["Ni", -2.483, 3.164, 18.897], ["Ni", -2.486, 10.725, 18.928], ["Si", 2.532, 9.146, 19.058], ["Si", -0.807, 1.587, 19.05], ["Si", -4.158, 9.142, 19.067], ["Si", -0.812, 9.139, 19.062], ["Si", -0.811, 4.678, 19.647], ["Si", -4.151, 4.677, 19.652], ["Si", 2.523, 4.682, 19.668], ["Si", -0.805, 12.237, 19.702], ["Si", -5.819, 6.604, 20.395], ["Si", 0.854, 6.606, 20.387], ["Si", 4.203, 6.602, 20.396], ["Si", -2.48, 6.6, 20.39], ["Si", 0.863, 2.142, 21.021], ["Si", 0.861, 9.699, 21.027], ["Si", 4.206, 9.694, 21.024], ["Si", -2.483, 9.691, 21.043], ["Ni", 5.881, 8.12, 21.18], ["Ni", -0.81, 8.114, 21.184], ["Ni", 2.532, 8.116, 21.179], ["Ni", -4.155, 8.114, 21.184], ["Ni", 0.877, 11.951, 21.236], ["Ni", 0.852, 4.394, 21.227], ["Ni", -2.492, 11.95, 21.24], ["Ni", -2.48, 4.39, 21.226], ["Ni", -0.811, 2.786, 22.6], ["Ni", -0.809, 10.35, 22.606], ["Ni", 2.536, 10.347, 22.603], ["Ni", -4.158, 10.349, 22.605], ["Ni", -5.824, 6.617, 22.659], ["Ni", 0.858, 6.618, 22.655], ["Ni", 4.205, 6.617, 22.658], ["Ni", -2.481, 6.619, 22.655], ["Si", -0.809, 12.602, 22.817], ["Si", -0.813, 5.039, 22.817], ["Si", 2.528, 5.043, 22.819], ["Si", -4.149, 5.04, 22.818]], "upper_crystal": {"fills_the_heights_above_A": 23.131, "vectors_A": [[-3.3447, 0.0, 0.0], [0.0, -7.5588, 0.0], [0.0, 3.4559, 3.7655]], "atoms_A": [["Ni", 7.551, 3.165, 18.897], ["Ni", 5.879, 6.891, 18.839], ["Ni", 5.879, 8.118, 21.182], ["Ni", 7.551, 4.391, 21.24], ["Si", 7.551, 6.24, 17.261], ["Si", 5.879, 4.681, 19.68], ["Si", 5.879, 5.042, 22.817], ["Si", 7.551, 6.601, 20.399]]}}, "notes_on_the_results": {"doubts": ["Few or none of the search's random starts led straight to this form, so a lower one may well exist."]}, "run_times": ["r²SCAN relaxation between two leads, in our DFT code (148 atoms): 13 s on one H200.", "r²SCAN relaxation of a bicrystal and its third vector, in our DFT code (224 atoms): 24 s on one H100.", "r²SCAN relaxation of a bicrystal and its third vector, in our DFT code (224 atoms): 136 s on 32 vCPUs (Intel Xeon).", "r²SCAN relaxation between two leads, in our DFT code (296 atoms): 30 s on one H100.", "r²SCAN transmission in our DFT code (424 atoms): 663 s on one H100.", "PBEsol transmission in our DFT code (424 atoms): 465 s on one H100.", "LAK transmission in our DFT code (424 atoms): 1,270 s on one H100.", "r²SCAN transmission in our DFT code (212 atoms): 3,014 s on 32 vCPUs (Intel Xeon).", "PBEsol transmission in our DFT code (212 atoms): 3,132 s on 32 vCPUs (AMD EPYC 9755).", "LAK transmission in our DFT code (212 atoms): 4,368 s on 32 vCPUs (AMD EPYC 9755)."]}